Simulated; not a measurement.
{"formula": "HfV4Mo", "space_group": "F-43m", "property": "magnetic ground state among collinear orders", "method": {"name": "r²SCAN", "program": "dft", "known_error": "On metals of V to Ni other than oxides and halides in our tests, it told rightly whether a magnet has a net moment or is an antiferromagnet in 82 of 96, made strong magnets' net moments 14% too large on average, and gave moments to 13 of 22 that have no magnetic order. Its competing phases and elements may have used any of our builds. Put on one zero, their energies agreed within 0.13 meV per atom in nine of ten, but about one magnetic run in fifty ended in another state."}, "notes": ["The moments are spins alone, and a site's is that within a sphere whose radius is about 0.4 of its atom's shortest bond.", "The values with spin–orbit coupling rest on a further run, with no atom moved and the spins started along c. All the others leave it out.", "This is the lowest state found from seven collinear starts."], "caution": "Some of these results are doubtful; see the notes after them.", "values": {"magnetic_order": "ferromagnetic", "kind_of_order_is_decided_in_this_method": false, "net_moment_μB_per_formula_unit": 0.41, "magnetisation_T": 0.053, "site_moments_μB": {"V": 0.06, "Mo": -0.03}, "spin_polarisation_at_fermi_level_percent": -21, "with_spin_orbit": {"net_spin_moment_μB_per_formula_unit": 0.61}, "without_it_on_the_same_k_points": {"net_spin_moment_μB_per_formula_unit": 0.8}}, "structure": {"cell": {"a": 7.123}, "sites": [["Hf", "4a", 0, 0, 0], ["V", "16e", 0.6254, 0.6254, 0.6254], ["Mo", "4c", 0.25, 0.25, 0.25]], "relaxed_in": "r²SCAN", "starting_structure": "a calculated one from the Alexandria database"}, "ground_state": {"method": "r²SCAN", "program": "dft", "energy_above_hull_meV_per_atom": 60}, "notes_on_the_results": {"notes": ["Its moments are too faint for the states to be ranked, so the kind of order isn't decided.", "The polarisation is averaged over about 0.1 eV, and is negative since it favours the minority spin.", "DFT often gives a metal weak moments that the real one lacks, so this one's may not be real.", "Its states at the Fermi level have no value with spin–orbit coupling, since the ground state and the further runs with it and without it don't all have the same net moment, which may or may not be the coupling's doing."]}}